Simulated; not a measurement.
{"formula": "Zr2PtIn", "space_group": "P4/mmm", "property": "optical response and colour of a metal", "method": {"name": "r²SCAN", "program": "dft", "known_error": "In our tests on 21 metals, its reflectance near 633 nm missed the measured one by 4 percentage points in the median, but by 19 to 28 in copper, TiN and AuAl₂, and in an earlier test by 38 in VN."}, "notes": ["The spectrum is that of independent particles, without local fields or spin–orbit coupling. The free electrons' damping isn't calculated, but taken as 0.1 eV. The transitions between bands are smeared by 0.1 eV, and their lifetimes, which would smooth peaks and dips, are left out.", "A reflectance is a flat surface's at normal incidence, and the colour is that of its mirror reflection in daylight. They and ε are means over polarisations. The film is free-standing and has that mean ε, and the sunlight is AM1.5G. The sphere is far smaller than the wavelength, and a value for a range is a mean over photon energy. The dip is the lowest clear local minimum from 390 to 750 nm, and its place is only rough.", "The lowest plasmon is taken as the first energy at which ε₁ rises through zero with an ε₂ under 2, or under 5 if that zero is sharp. The strongest peak of energy loss can lie far higher. Over 8 eV ε₁ often grazes zero, so the plasmon can be many eV wide, and another zero could have counted. Its energy hasn't been tested against measurement."], "values": {"unscreened_plasma_energy_of_free_electrons_eV": 4.44, "least_unscreened_plasma_energy_over_polarisations_eV": 4.02, "polarisation_of_plasmon_and_onset": "across c", "lowest_plasmon_eV": 13.73, "interband_onset_eV": null, "reflectance_percent": {"450 nm": 46, "550 nm": 47, "633 nm": 48, "650 nm": 48}, "permittivity_at_633_nm": {"ε1": 1.3, "ε2": 15}, "dip_in_reflectance": {"wavelength_nm": 400, "reflectance_percent": 41}, "interband_ε2": {"0.5 eV": 81, "0.75 eV": 42, "1 eV": 32, "1.25 eV": 25, "1.5 eV": 19, "2 eV": 14, "3 eV": 12, "5 eV": 12}, "colour_CIELAB": {"L*": 74, "a*": 0, "b*": 1, "C*": 1}, "sunlight_absorbed_by_an_opaque_piece_percent": 43, "daylight_through_a_10_nm_film_percent": 29, "width_of_hyperbolic_range_eV": 0.0, "absorption_of_a_small_sphere_in_water_um2_per_um3": {"400 to 700 nm": 16, "700 to 1350 nm": 6.5}, "mean_interband_ε2_from_800_to_2500_nm": 36}, "structure": {"cell": {"a": 3.105, "c": 8.339}, "sites": [["Zr", "2g", 0, 0, 0.2253], ["Pt", "1c", 0.5, 0.5, 0], ["In", "1d", 0.5, 0.5, 0.5]], "relaxed_in": "r²SCAN", "starting_structure": "a calculated one from the Alexandria database"}, "ground_state": {"method": "r²SCAN", "program": "dft", "energy_above_hull_meV_per_atom": 116, "magnetic_order": "none"}, "notes_on_the_results": {"notes": ["The free electrons' plasma energy is 4.44 eV (4.6 across c and 4.0 along c). The plasmon is given for light polarised across c, where the crystal conducts best. That polarisation's ε₁ first rises through zero at 2.03 eV, but with an ε₂ of 14 that is too damped to count as a plasmon. The lowest zero that is sharp, or has little loss, is the plasmon at 13.73 eV.", "For light polarised across c, the ε₂ of the transitions between bands is already over 1 at 0.3 eV, the lowest energy that is looked at, so no onset is given. A clear window, in which it stays under 1 just above the plasmon, is looked for only where the plasmon lies under 5 eV.", "At 633 nm, by axis, ε is −0.99 + 15i across c and 5.9 + 14i along c. Depending on the polarisation, it reflects 50% across c and 43% along c, a contrast of 7 points.", "The absorption of a small sphere of it in water has no strong, clear peak between 0.5 and 5 eV, but rises to 38 μm² per μm³ by 5 eV. The sphere's plasmon needs ε₁ near −3.5 and a small ε₂.", "From 4.68 eV to 6.08 eV, ε₁ is negative for one polarisation and positive for another, and that is the widest of several such stretches. But to count as hyperbolic it has to be larger in size than ε₂ in both, and no such range is 0.05 eV wide. Within that stretch it comes nearest at 5.18 eV, where ε is −3.3 + 13i across c and 3.3 + 13i along c."]}, "run_times": {"this_property": ["r²SCAN single point with independent-particle optics (4 atoms, 726 k-points, 363-point k-mesh for the optics, 67 bands, k·p interpolation between the k-points): 19 s on 4 vCPUs (AMD EPYC)."]}}